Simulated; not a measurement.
{"formula": "CdZnSe2", "space_group": "P-4m2", "property": "point defect", "of": {"defect": "Se on Cd's site"}, "method": {"name": "r²SCAN+rVV10 supercell at one k-point, searched from several starting structures in PBEsol, corrected for its size, and set against HSE06's band edges", "program": "VASP 6.6.1, with our DFT code for the band edges and the permittivity, and pydefect 0.10.1 for the correction", "known_error": "This sort of defect wasn't checked systematically, but donors' levels deeper than 0.1 eV were 0.4 eV from measured ones on average, and anion vacancies' 0.6 eV; formation energies were 0.5 eV off for Schottky and Frenkel pairs, nearly all in halides, and a like calculation of neutral oxygen vacancies was 0.8 eV off."}, "notes": ["Charges from +4 to −2 were calculated, in a supercell of 48 atoms whose images lie 11.0 Å apart. There, at one mean-value k-point, away from Γ, VASP relaxed 25 defect structures with PBEsol, and then, with r²SCAN+rVV10, the best at each charge that the defect held. A relaxation stops, often at its first step in the second functional, once it is predicted to gain under 4 meV more in the first or 8 meV in the second, and that gain is counted. One that runs out of steps may have up to 50 meV left. The size correction (after Kumagai and Oba) uses a static permittivity of 9.6 to 9.8 by axis.", "The remaining notes are on the crystal's structure and ground state.", "The gap in r²SCAN+rVV10 is typically 20 to 30% too narrow, by our tests."], "caution": "Some of these results are doubtful; see the notes after them.", "structure": {"cell": {"a": 4.125, "c": 5.939}, "sites": [["Cd", "1a", 0, 0, 0], ["Zn", "1c", 0.5, 0.5, 0.5], ["Se", "2g", 0, 0.5, 0.2739]], "relaxed_in": "r²SCAN+rVV10", "starting_structure": "a calculated one from the Materials Project"}, "values": {"host_band_gap_eV": 1.84, "stable_charges": [2, 1, 0, -2], "further_charges_may_be_stable": true, "transition_levels": [{"charges": "+2/+1", "above_valence_band_eV": 0.09, "below_conduction_band_eV": 1.75}, {"charges": "+1/0", "above_valence_band_eV": 0.46, "below_conduction_band_eV": 1.38}, {"charges": "0/-2", "above_valence_band_eV": 1.65, "below_conduction_band_eV": 0.19}], "formation_energy_with_fermi_level_at_valence_band_top_eV": {"+2": 0.91, "+1": 1.0, "0": 1.47, "-1": 3.13, "-2": 4.77}, "formation_energy_with_fermi_level_in_mid_gap_eV": 1.47, "growth_for_these_energies": {"favours_the_defect": "most", "chemical_potentials_from_elements_at_0_K_eV": {"Se": 0.0, "Cd": -1.45}, "in_equilibrium_with": ["the phases into which the crystal would decompose, in its place", "elemental Se", "solid ZnSe from the Materials Project"]}, "opposite_growth": {"chemical_potentials_from_elements_at_0_K_eV": {"Se": -1.45, "Cd": 0.0}, "in_equilibrium_with": ["the phases into which the crystal would decompose, in its place", "elemental Cd", "solid ZnSe from the Materials Project"], "adds_to_formation_energy_eV": 2.91}, "unpaired_electrons": {"+2": 0, "+1": 1, "0": 0, "-2": 0}, "capture_of_a_carrier": {"charge_before": 1, "captures": "electron", "zero_phonon_line_eV": 1.38, "relaxation_energy_eV": 0.55, "mean_phonon_energy_meV": 18, "huang_rhys_factor": null, "classical_barrier_to_nonradiative_capture_eV": 0.31, "emission_peak_if_radiative_eV": 0.83, "emission_width_at_300_K_eV": 0.4}}, "ground_state": {"method": "r²SCAN+rVV10", "program": "our DFT code", "energy_above_hull_meV_per_atom": 14, "magnetic_order": "none"}, "notes_on_the_results": {"notes": ["Aligned by the mean electrostatic potential, HSE06's valence-band top lies 0.29 eV below r²SCAN+rVV10's, and its conduction-band bottom 0.26 eV above r²SCAN+rVV10's, whose gap is 1.29 eV with the supercell's settings. Unless it is said below, a deep level stays put while those edges move, so its depth changes by that edge's shift.", "The level (0/−2) takes more than one electron at once, but there the charge −1 lies 0.01 eV higher, so near that a negative U isn't shown.", "At a charge of +2, it has 4 Se at 2.55 to 2.65 Å, where Cd had 4 Se at 2.63 Å. At a charge of +1, with one unpaired electron and 73% of the atoms' spin on two Se, it has 3 Se at 2.49 to 2.73 Å, where Cd had 4 Se at 2.63 Å (of which 1 Se is now 3.07 Å away), and lies 0.5 Å off the site. At a charge of 0, it has 3 Se at 2.50 to 2.71 Å, where Cd had 4 Se at 2.63 Å (of which 1 Se is now 3.37 Å away), and lies 0.9 Å off the site. At a charge of −2, it has 2 Se at 2.45 to 2.86 Å and 1 Cd at 2.65 Å, where Cd had 4 Se at 2.63 Å (of which 2 Se are now 3.41 to 3.47 Å away), and lies 1.5 Å off the site, and one Se atom has moved 0.9 Å away from the defect's site.", "These energies put the crystal 14 meV per atom above its competing phases of other formulas, which is within the functional's error, so it is taken as level with them, which narrows the chemical potentials' range or fixes them.", "At a charge of +1 the defect can capture an electron from the conduction-band bottom, which frees 1.38 eV. The atoms then move, by 12.2 amu^½ Å in mass-weighted distance, and give 0.55 eV to phonons, so the emission peaks at 0.83 eV. Of that relaxation, 0.09 eV is the correction for the cell's size, mostly for the ions' polarisation beyond it. The motion and its forces are only those within the cell. By the forces that set off that motion, the phonons' mean energy is 18 meV, and so the Huang–Rhys factor is 30. That makes the band 0.24 eV wide at half its height in the cold, and 0.40 eV at 300 K. The two states' parabolas cross 0.31 eV up, which is the classical barrier to capture without light. Any error in HSE06's gap passes into these energies. Stiff modes rule the phonons' mean energy, and far softer ones the atoms' motion, so that Huang–Rhys factor can't be trusted. In our tests in GaN, this method's emission peaks were 0.15 to 0.9 eV too low.", "That near the valence-band top, and at so high a charge, (+2/+1) may not lie in the gap at all, given the error of the correction for the cell's size. That near the conduction-band bottom, and at so high a charge, (0/−2) may not lie in the gap at all, given the error of the correction for the cell's size.", "The level (+2/+1) lies inside r²SCAN's own valence band, and would leave the gap if it moved with that edge to HSE06's. The level (0/−2) lies inside r²SCAN's own conduction band, and would leave the gap if it moved with that edge to HSE06's. Places off the site weren't searched at a charge of +4, and so small an ion may lie lower at one. Only the nearest neighbours are listed, so longer bonds may be left out.", "The remaining notes are on the crystal's structure and ground state.", "Another structure of this formula, one built by analogy in space group I-42d, lies 10 meV per atom below the crystal."]}, "run_times": {"this_property": ["Our DFT code, r²SCAN single point, 2 runs (4 atoms): 8 s (96 k-points) and 8 s (392 k-points) on 4 vCPUs (AMD EPYC).", "Our DFT code, r²SCAN single point with band energies, 3 runs (4 atoms): from 6 s (96 k-points, bands at 3 k-points) to 13 s (245 k-points, bands at 4 k-points) on 4 vCPUs, summing to 28 s.", "Our DFT code, HSE06 single point (4 atoms, 245 k-points): 20 s on 16 vCPUs (AMD EPYC).", "Our DFT code, r²SCAN DFPT Γ-point phonons, permittivity and Born charges with their ground state (4 atoms, 216 k-points, 1,000-point k-mesh for the density and further k-points of its own for the field's response): 3.3 min on 4 vCPUs (Intel Xeon).", "pydefect, finite-size charge corrections, 24 runs: 2 to 3 s each on 4 vCPUs (AMD EPYC), summing to 60 s.", "Its runs, timed or not, include those on the perfect crystal, and any on an element, but not those behind its hull of competing phases."]}}